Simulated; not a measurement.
{"defect": "a vacancy of Si", "passivant": "4 H", "place": "0.3 Å into the Si from interface 1, the upper (001) face of Si under HfO₂", "stack": "HfO₂ on Si(001)", "series": ["H at one Si vacancy (at Si98, a vacancy of Si) in a stack of HfO₂ on Si(001), by the number of passivating atoms"], "model": "The clean cell has 237 atoms and is 10.9 × 10.9 Å in the plane. It repeats 17 Å of Si and 14 Å of amorphous HfO₂, with no vacuum. The cell is a periodic stack of 17 Å of Si(001), at its own r²SCAN lattice in the plane, and 14 Å of amorphous HfO₂, of about 10.0 g/cm³. The channel's two faces have 24 Si–O and 4 Si–H bonds, and 2 Si–Si between their own atoms. The film has just enough oxygen to close every shell. The learned potentials NEP89 and PET-MAD melted the film and cooled it over about 160 ps, with restraints that kept the faces' chosen bonds, the layers and a small dipole, and kept it from crystallising. It was chosen from several such quenches for a clean gap and a weak field in the channel, in r²SCAN. r²SCAN made and undid 24 defects in it, to let it settle, and relaxed its atoms and its period. A real interface has many local structures, and this is only one model.", "method": "Plane-wave PAW DFT in our DFT code, with waves that fade out about a cutoff of 510 eV and end at 561, the one k-point (¼, ¼, ¼) and 0.01 eV of Gaussian smearing. The meta-GGA r²SCAN and the screened hybrid HSE06 each relaxed all the atoms, at a fixed lattice. The learned potential PET-MAD, which knows no charge, relaxed 114 starts of the bare defect and 62 with the passivant, and proposed their forms. Rough neutral single points, and then the relaxed states' orbitals, suggested which charges could be stable with the Fermi level between about -1.6 and 2.7 eV on HSE06's scale below. No charge past ±4 was tried, nor past ±2 in a cell that differs from the clean one only by an O atom or an added H. r²SCAN relaxed the likeliest forms, and any that were built by rule, with the charge +2, +1, 0, −1, −2, −3 or −4 when bare and +4, +2, +1, 0, −1 or −2 with the passivant. In each charge that the bare defect or the passivated one held, it also relaxed any new form among the lowest two that another learned potential found from those forms and 32 or more distortions. For the bare and the passivated defect that search had two rounds, whose starts and forms are counted together, repeats included. The second had more and other distortions, and handed up to twice as many forms to r²SCAN. In the end each charge's Gaussian was moved across the layers from the defect's centre, by its fitted dipole over that charge and by 4 Å at most. The dipole was fitted again there, and that correction is the one used unless it gave a lower energy. The forms were then ranked again. HSE06 relaxed the lowest of them, and further starts. Each charge's lowest state was then solved again with a free spin and a search for lower electronic states. A charge counts only if it stays at the defect, and its periodic images are removed by this study's own solution of Komsa and Pasquarello's model for layered dielectrics. The single points are only of the charges that HSE06 holds. So small a cell can't show a shallow level. A layer's band edges are calculated apart, in the same functional on a k-mesh, and lined up by the potential at its inner atoms. They are the bulk material's, and lack a thin layer's confinement, though a monolayer's are those of the lone sheet. A crystal's have r²SCAN's shift from spin–orbit coupling, which nothing else has, and a glass's lie in the tails of its bands. No energy has vibrations or temperature.", "known_errors": "Against 10 measured activation energies of H₂'s reaction with dangling bonds and of the H's loss, with zero-point terms, HSE06 was 0.35 eV off on average (16% of their size). That missed our marks, but beat predicting no change between like cases. The others' mean misses were: HISS 0.36 eV (17%), r²SCAN 0.39 eV (18%). At the Si and Ge of a channel, its barriers counted from H₂ in the gas were on average 0.33 eV too low (21%), and its energies to free an H atom 0.48 eV too high (18%). Some of the measured barriers count from H₂ dissolved in the oxide, which could move that first error by 0.1 eV (6%) either way. Those are all in Si, SiGe, SiC or SiO₂, and no other material's, passivant's or step's energy was checked. r²SCAN's anharmonic X–H stretches were on average 2.6% from 12 measured ones, some of them on free surfaces. That failed our check, as it did no better between like cases than predicting no change. Against 10 measured levels of dangling bonds at Si and SiC under SiO₂, HSE06 was 0.58 eV off on average (28% of the gap). That failed our check, as it did no better between like cases than predicting no change. On Si its +1/0 levels were on average 0.31 eV too low (28%), and its 0/−1 levels 0.13 eV too high (12%). On SiC those of a C adatom over a second-layer C, which may not be the measured centre, were 2.01 eV too high (62%). Against 46 measured levels of main-group defects in bulk crystals, placed in the middle of such stacks' channels, HSE06 gave a value for 43, and was 0.13 eV off on average (7% of the gap). That missed our marks, but beat predicting no change between like cases. Against 24 measured levels of transition metals placed likewise, HSE06 was 0.18 eV off on average (13% of the gap). That passed our check. Against 9 measured levels in insulators, which are less surely assigned, HSE06 gave a value for 7, and was 0.54 eV off on average (8% of the insulator's calculated gap), mostly too low. That missed our marks, but beat predicting no change between like cases. Against 36 measured valence offsets at insulators, HSE06 was 0.73 eV off on average (36% of their size), mostly too low. That missed our marks, but beat predicting no change between like cases. HSE06's isotropic hyperfine couplings were a median of 22% from 9 measured ones. That missed our marks, but beat predicting no change between like cases. This stack's HSE06 barrier for holes from Si into amorphous HfO₂, as a mean over its interfaces, is 0.20 eV (8%) under the median of 6 laboratories' measurements, which span 0.6 eV. This stack's HSE06 barrier for electrons from the valence edge of Si into amorphous HfO₂, as a mean over its interfaces, is 0.07 eV (2%) under one laboratory's measurement. A 4×4 k-mesh moved r²SCAN's formation energies of seven defects by up to 0.03 eV (about 1%) in a stack on Si that is 12 Å wide, and a Si vacancy's by 0.18 eV (about 5%) in one of 11 Å. The search for forms had one round unless the method says two, and it can miss a lower one, above all in a glass. After one round, a harder search put some charge over 0.1 eV lower in r²SCAN in 18 of 70 random defects, by 0.55 eV on average (19% of those formation energies) and up to 1.3. After two, a third round did so in 8 of 50 others, by 0.47 eV on average (23% of those formation energies) and up to 1.0. A state with fewer than two unpaired electrons had our DFT code's light search for lower electronic states, and its standard one lowered none of 180 such states. In 139 defects, VASP's r²SCAN levels on the same structures differed by 0.02 eV on average (0.8% of the first layer's HSE06 gap). In 73 cases drawn at random, a wider search from another seed found a passivated form over 0.1 eV lower in r²SCAN for 21, by up to 3.44 eV (74% of its binding energy). In 69 cases, VASP's r²SCAN binding energy on the same structures differed by 0.03 eV on average (0.5%).", "notes": ["The lone interstitial: In HSE06's charge +1 it brings the new bonds Si36–H238 and Si43–H238. In HSE06's charge −1 it brings the new bond Si55–H238.", "At a level outside the gap of Si, one of the two charges would in time give its carrier to those bands. It stays at the defect here, since this thin cell's gap is wider or its own atoms hold it.", "Bare: In HSE06 these atoms have left their sites in the clean stack, by up to 2.8 Å: in charge 0, −1 and −2, O109. The energies and levels of such a charge include that rearrangement.", "With the passivant: In HSE06 these atoms have left their sites in the clean stack, by up to 2.9 Å: in charge +4, O109 and O164; in charge 0, O105. The energies and levels of such a charge include that rearrangement.", "With the passivant: In HSE06's charge +4 the defect's rebonding has left Si99 short of a bond, about 3 Å away and 0.4 Å into the Si from interface 1, the upper (001) face of Si under HfO₂. A carrier on such an atom counts as staying at the defect, but the place given doesn't follow it there.", "With the passivant: In charge +2 it lies 1.0 Å into the amorphous HfO₂ from interface 1, the upper (001) face of Si under HfO₂.", "With the passivant: In charge +1 it lies 1.0 Å into the amorphous HfO₂ from interface 1, the upper (001) face of Si under HfO₂.", "Bare: In a separate study of the same states, a cell of twice the area moved HSE06's level 0/−1 by +0.12 eV (10% of the gap) and −2/−3 by -0.13 eV (12% of the gap). So the levels aren't converged to better than that."], "conventions": "Edges, levels and orbitals count from each functional's own valence edge of Si, where that layer comes nearest to the bare defect, though a lone interstitial inside that layer counts from the edge at its own place. A built-in field makes that edge vary with depth, which moves any energy that changes the charge. A binding energy is what it takes to remove the passivant, and a reaction energy is negative where passivation gives energy off. An energy at an edge or at mid-gap has the Fermi level there in Si, and each defect in its lowest held charge. Atoms keep their numbers in the clean stack, added ones follow those, and z runs across the layers. Each near atom is at its periodic image nearest the defect, so a bond may cross the cell's edge. An IAO charge is an atom's charge in our DFT code's intrinsic atomic orbitals.", "band_edges_eV": {"HSE06": {"Si": {"valence": 0.0, "conduction": 1.13}, "amorphous HfO₂": {"valence": -2.18, "conduction": 3.38}}, "HISS": {"Si": {"valence": 0.0, "conduction": 1.41}, "amorphous HfO₂": {"valence": -2.5, "conduction": 3.86}}, "TASK": {"Si": {"valence": 0.0, "conduction": 1.0}, "amorphous HfO₂": {"valence": -1.9, "conduction": 3.41}}, "r²SCAN": {"Si": {"valence": 0.0, "conduction": 0.76}, "amorphous HfO₂": {"valence": -1.66, "conduction": 2.78}}, "G₀W₀ from HSE06, in the bulk crystal, on HSE06's scale, with no like correction to the defect's levels": {"known_error": "G₀W₀'s edges aren't shown to be better than the hybrids'. It has no vertex terms or vibrations, its gap of Si is 1.41 eV, or 26% over the 1.12 measured at room temperature, and a start from r²SCAN made seven crystals' gaps 6 to 15% narrower.", "Si": {"valence": -0.55, "conduction": 0.86}}}, "binding_energy_eV": {"against 4 free H atoms": {"with both in charge 0": {"HSE06": 10.81, "HISS": 11.26, "r²SCAN": 10.97}, "with both in charge −1": {"HSE06": 9.88, "HISS": 10.15, "r²SCAN": 10.14}, "with both in charge −2": {"HSE06": 9.81, "HISS": 10.22, "r²SCAN": 10.13}, "at the valence edge": {"HSE06": 11.32, "HISS": 12.27, "r²SCAN": 10.97}, "at mid-gap": {"HSE06": 10.81, "HISS": 11.26, "r²SCAN": 10.97}, "at the conduction edge": {"HSE06": 10.81, "HISS": 11.26, "r²SCAN": 10.97}}, "against 4 separate atoms of interstitial H, as found at one place 7.9 Å into the Si": {"at the valence edge, where HSE06 gives that the charge +1": {"r²SCAN": 5.83}, "at mid-gap, where HSE06 gives that the charge +1": {"HSE06": 7.32, "r²SCAN": 7.35}, "at the conduction edge, where HSE06 gives that the charge −1": {"HSE06": 7.01, "r²SCAN": 7.36}}}, "reaction_energy_at_mid-gap_eV": {"exchanging atoms with H₂ molecules": {"HSE06": -1.75, "HISS": -2.21, "r²SCAN": -1.63}}, "effect on the gap of Si": {"bare, it is neutral across the gap; with the passivant, it has a deep level in the gap": ["HSE06", "HISS"], "bare, it has a deep level in the gap; with the passivant, it is neutral across the gap": ["TASK"], "bare, it is neutral across the gap; with the passivant, it is neutral across the gap": ["r²SCAN"]}, "lowest_held_charges_as_the_Fermi_level_rises_through_that_gap": {"bare": {"HSE06": ["0"], "HISS": ["0"], "TASK": ["0", "−2"], "r²SCAN": ["0"]}, "passivated": {"HSE06": ["+4", "0"], "HISS": ["+4", "0"], "TASK": ["0"], "r²SCAN": ["0"]}}, "charge_transition_levels_eV": {"bare": {"0/−2": {"HSE06": 1.14, "TASK": 0.86, "r²SCAN": 0.84}, "−1/−2, which are never the lowest together in HSE06": {"HISS": 1.21, "TASK": 0.7, "r²SCAN": 0.59}}, "passivated": {"+2/+1, which are never the lowest together in HSE06": {"HSE06": 0.34, "TASK": 0.18, "r²SCAN": 0.19}, "+1/0, which are never the lowest together in HSE06": {"HSE06": -1.06, "TASK": -1.85, "r²SCAN": -1.31}, "0/−1, which are never the lowest together in HSE06": {"HSE06": 2.38, "HISS": 2.79, "TASK": 2.14, "r²SCAN": 1.92}, "0/−2": {"HSE06": 1.64, "HISS": 1.97, "TASK": 1.26, "r²SCAN": 1.26}, "−1/−2, which are never the lowest together in HSE06": {"HSE06": 0.89, "HISS": 1.14, "TASK": 0.38, "r²SCAN": 0.61}}}, "agreement_of_the_functionals": {"spread_of_the_binding_energy_at_mid-gap": "0.45 eV, or 4% of HSE06's binding energy", "all_give_the_reaction_with_the_elements_one_sign": true}, "bare_at_mid-gap_in_HSE06": [{"charge": "0", "net_spin_moment_mu_B": 0, "atoms": [{"atom": "O109", "bonds_angstrom": {"Si101": 1.657, "Si90": 1.674}, "bond_angles_degrees": [136.1], "iao_charge": -0.9, "iao_charge_in_the_clean_stack": -0.85}, {"atom": "O105", "bonds_angstrom": {"Si103": 1.626, "Hf138": 2.084}, "bond_angles_degrees": [131.4], "iao_charge": -0.88, "iao_charge_in_the_clean_stack": -0.89}, {"atom": "Si90", "bonds_angstrom": {"O109": 1.674, "Si85": 2.377, "Si82": 2.377}, "bond_angles_degrees": [103.2, 107.9, 112.3], "iao_charge": 0.56, "iao_charge_in_the_clean_stack": -0.19}, {"atom": "Si89", "bonds_angstrom": {"Si84": 2.365, "Si81": 2.38, "Si99": 2.504}, "bond_angles_degrees": [86.9, 107.7, 109.3], "iao_charge": -0.14, "iao_charge_in_the_clean_stack": -0.16}, {"atom": "Si101", "bonds_angstrom": {"O112": 1.635, "O107": 1.642, "O109": 1.657, "Si95": 2.378}, "bond_angles_degrees": [104.0, 104.6, 105.5, 106.9, 112.3, 123.6], "iao_charge": 1.41}, {"atom": "Hf138", "bonds_angstrom": {"O177": 2.052, "O144": 2.063, "O105": 2.084, "O200": 2.196, "O214": 2.218, "O226": 2.221, "O189": 2.32}, "iao_charge": 1.54, "iao_charge_in_the_clean_stack": 1.54}, {"atom": "Hf141", "bonds_angstrom": {"O227": 1.957, "O145": 1.981, "O189": 1.984, "O164": 2.073, "O108": 2.153}, "iao_charge": 1.54, "iao_charge_in_the_clean_stack": 1.53}], "distances_across_the_defect_angstrom": {"O109–Si90": 1.67, "Si90–Si89": 2.78, "O109–O105": 3.44, "O105–Si90": 3.67, "O105–Si89": 3.81, "O109–Si89": 4.05}, "new_bonds_angstrom": {"Si90–O109": 1.67, "Si101–O109": 1.66}, "broken_bonds_angstrom": {"Si90–Si101": 3.09, "O109–Hf138": 4.26, "O109–Hf141": 4.31}, "largest_move_of_a_host_atom_angstrom": {"within 5 Å": 2.8, "beyond": 0.19}, "included_correction_for_periodic_images_eV": 0.0}], "passivated_in_HSE06": [{"charge": "+4", "net_spin_moment_mu_B": 0, "atoms": [{"atom": "H238", "bonds_angstrom": {"O105": 0.967}, "iao_charge": 0.4}, {"atom": "H239", "bonds_angstrom": {"Si89": 1.515}, "iao_charge": -0.11}, {"atom": "H240", "bonds_angstrom": {"O177": 0.961}, "iao_charge": 0.39}, {"atom": "H241", "bonds_angstrom": {"O164": 0.987}, "iao_charge": 0.38}, {"atom": "O109", "bonds_angstrom": {"Si101": 1.666, "Si90": 1.698}, "bond_angles_degrees": [132.9], "iao_charge": -0.87, "iao_charge_in_the_clean_stack": -0.85}, {"atom": "O105", "bonds_angstrom": {"H238": 0.967, "Si103": 1.729, "Hf138": 2.503}, "bond_angles_degrees": [113.5, 116.6, 126.7], "iao_charge": -0.8, "iao_charge_in_the_clean_stack": -0.89}, {"atom": "Si90", "bonds_angstrom": {"O109": 1.698, "Si85": 2.33, "Si82": 2.335, "Si89": 2.497}, "bond_angles_degrees": [102.0, 102.0, 106.5, 108.7, 117.4, 120.9], "iao_charge": 0.51, "iao_charge_in_the_clean_stack": -0.19}, {"atom": "Si89", "bonds_angstrom": {"H239": 1.515, "Si81": 2.384, "Si84": 2.393, "Si90": 2.497}, "bond_angles_degrees": [106.7, 107.4, 108.0, 109.9, 111.9, 112.7], "iao_charge": 0.02, "iao_charge_in_the_clean_stack": -0.16}], "distances_across_the_defect_angstrom": {"O109–Si90": 1.7, "Si90–Si89": 2.5, "O109–O105": 3.52, "O105–Si89": 3.62, "O109–Si89": 3.67, "O105–Si90": 3.82}, "new_bonds_angstrom": {"Si89–Si90": 2.5, "Si89–H239": 1.52, "Si90–O109": 1.7, "Si101–O109": 1.67, "O105–H238": 0.97, "O164–H241": 0.99, "O177–H240": 0.96, "Hf179–O181": 2.51}, "broken_bonds_angstrom": {"Si89–Si99": 3.73, "Si90–Si101": 3.08, "O109–Hf138": 4.52, "O109–Hf141": 4.41, "O164–Hf168": 4.16, "Hf166–O177": 3.1, "Hf185–O227": 2.94}, "largest_move_of_a_host_atom_angstrom": {"within 5 Å": 2.91}}, {"charge": "+2", "net_spin_moment_mu_B": 0, "atoms": [{"atom": "H238", "bonds_angstrom": {"O109": 0.964}, "iao_charge": 0.39}, {"atom": "H239", "bonds_angstrom": {"Si89": 1.515}, "iao_charge": -0.12}, {"atom": "H240", "bonds_angstrom": {"O189": 0.988, "Hf148": 2.352, "Hf138": 2.36}, "bond_angles_degrees": [80.7, 118.4, 120.3], "iao_charge": 0.34}, {"atom": "H241", "bonds_angstrom": {"O144": 0.964}, "iao_charge": 0.38}, {"atom": "O109", "bonds_angstrom": {"H238": 0.964, "Hf141": 2.03, "Hf138": 2.338}, "bond_angles_degrees": [100.7, 123.7, 132.8], "iao_charge": -0.78, "iao_charge_in_the_clean_stack": -0.85}, {"atom": "O105", "bonds_angstrom": {"Si103": 1.62, "Hf138": 2.044}, "bond_angles_degrees": [133.4], "iao_charge": -0.88, "iao_charge_in_the_clean_stack": -0.89}, {"atom": "Si90", "bonds_angstrom": {"Si82": 2.331, "Si85": 2.341, "Si101": 2.355}, "bond_angles_degrees": [108.5, 117.4, 121.1], "iao_charge": 0.06, "iao_charge_in_the_clean_stack": -0.19}, {"atom": "Si89", "bonds_angstrom": {"H239": 1.515, "Si84": 2.34, "Si81": 2.356, "Si99": 2.389}, "bond_angles_degrees": [97.9, 104.2, 104.6, 112.3, 113.8, 122.9], "iao_charge": 0.04, "iao_charge_in_the_clean_stack": -0.16}], "distances_across_the_defect_angstrom": {"O109–O105": 2.55, "O109–Si89": 3.85, "O109–Si90": 3.88, "O105–Si90": 4.02, "O105–Si89": 4.06, "Si90–Si89": 4.18}, "new_bonds_angstrom": {"Si89–H239": 1.52, "O109–H238": 0.96, "Hf138–H240": 2.36, "O144–H241": 0.96, "Hf148–H240": 2.35, "Hf179–O181": 2.6, "O189–H240": 0.99}, "broken_bonds_angstrom": {"Hf138–O189": 2.96}, "largest_move_of_a_host_atom_angstrom": {"within 5 Å": 0.5, "beyond": 0.19}, "localised_orbitals": [{"eV": 0.57, "spin": "both", "filling": 0.0, "share_on_the_near_atoms": 0.44, "largest_shares": {"Si90": 0.35, "Si95": 0.06}}], "included_correction_for_periodic_images_eV": 0.04}, {"charge": "+1", "net_spin_moment_mu_B": 1, "atoms": [{"atom": "H238", "bonds_angstrom": {"O109": 0.966}, "iao_charge": 0.39}, {"atom": "H239", "bonds_angstrom": {"Si89": 1.5}, "iao_charge": -0.12}, {"atom": "H240", "bonds_angstrom": {"O189": 0.989, "Hf148": 2.347, "Hf138": 2.362}, "bond_angles_degrees": [80.2, 118.6, 120.1], "iao_charge": 0.34}, {"atom": "H241", "bonds_angstrom": {"O144": 0.965}, "iao_charge": 0.38}, {"atom": "O109", "bonds_angstrom": {"H238": 0.966, "Hf141": 2.025, "Hf138": 2.314}, "bond_angles_degrees": [102.6, 125.3, 131.7], "iao_charge": -0.77, "iao_charge_in_the_clean_stack": -0.85}, {"atom": "O105", "bonds_angstrom": {"Si103": 1.624, "Hf138": 2.021}, "bond_angles_degrees": [134.4], "iao_charge": -0.87, "iao_charge_in_the_clean_stack": -0.89}, {"atom": "Si90", "bonds_angstrom": {"Si82": 2.346, "Si101": 2.36, "Si85": 2.366}, "bond_angles_degrees": [104.9, 111.0, 116.4], "iao_charge": -0.16, "iao_charge_in_the_clean_stack": -0.19}, {"atom": "Si89", "bonds_angstrom": {"H239": 1.5, "Si84": 2.342, "Si81": 2.361, "Si99": 2.364}, "bond_angles_degrees": [97.9, 104.5, 104.9, 111.7, 113.3, 123.4], "iao_charge": 0.04, "iao_charge_in_the_clean_stack": -0.16}], "distances_across_the_defect_angstrom": {"O109–O105": 2.55, "O109–Si90": 3.68, "O109–Si89": 3.84, "O105–Si90": 3.85, "Si90–Si89": 4.04, "O105–Si89": 4.06}, "new_bonds_angstrom": {"Si89–H239": 1.5, "O109–H238": 0.97, "Hf138–H240": 2.36, "O144–H241": 0.96, "Hf148–H240": 2.35, "Hf179–O181": 2.62, "O189–H240": 0.99}, "broken_bonds_angstrom": {"Hf138–O189": 2.96}, "largest_move_of_a_host_atom_angstrom": {"within 5 Å": 0.51, "beyond": 0.18}, "hirshfeld_spins": {"Si90": 0.5}, "hyperfine_couplings_MHz": [{"atom": "Si90", "isotope": "Si-29", "isotropic": -210.8, "principal_values": [-342.7, -145.8, -143.9]}, {"atom": "Si76", "isotope": "Si-29", "isotropic": -23.0, "principal_values": [-33.6, -18.1, -17.5]}, {"atom": "Si95", "isotope": "Si-29", "isotropic": -18.6, "principal_values": [-31.1, -13.3, -11.3]}, {"atom": "H239", "isotope": "H-1", "isotropic": 13.8, "principal_values": [7.9, 8.9, 24.6]}], "localised_orbitals": [{"eV": 1.28, "spin": "down", "filling": 0.0, "share_on_the_near_atoms": 0.46, "largest_shares": {"Si90": 0.35, "Si101": 0.06}}], "included_correction_for_periodic_images_eV": 0.03}, {"charge": "0", "net_spin_moment_mu_B": 0, "atoms": [{"atom": "H238", "bonds_angstrom": {"O109": 0.962}, "iao_charge": 0.38}, {"atom": "H239", "bonds_angstrom": {"Si103": 1.497}, "iao_charge": -0.19}, {"atom": "H240", "bonds_angstrom": {"Si90": 1.482}}, {"atom": "H241", "bonds_angstrom": {"Si89": 1.481}, "iao_charge": -0.11}, {"atom": "O109", "bonds_angstrom": {"H238": 0.962, "Hf141": 2.079, "Hf138": 2.277}, "bond_angles_degrees": [109.1, 121.0, 129.9], "iao_charge": -0.78, "iao_charge_in_the_clean_stack": -0.85}, {"atom": "O105", "bonds_angstrom": {"Si103": 1.604, "Si93": 1.626}, "bond_angles_degrees": [164.5], "iao_charge": -0.91, "iao_charge_in_the_clean_stack": -0.89}, {"atom": "Si90", "bonds_angstrom": {"H240": 1.482, "Si82": 2.354, "Si101": 2.371, "Si85": 2.374}, "bond_angles_degrees": [102.9, 105.9, 107.4, 109.0, 112.9, 117.7], "iao_charge": 0.02, "iao_charge_in_the_clean_stack": -0.19}, {"atom": "Si89", "bonds_angstrom": {"H241": 1.481, "Si99": 2.342, "Si84": 2.344, "Si81": 2.36}, "bond_angles_degrees": [99.3, 103.4, 106.4, 110.6, 111.7, 124.8], "iao_charge": 0.04, "iao_charge_in_the_clean_stack": -0.16}], "distances_across_the_defect_angstrom": {"O109–Si90": 3.71, "O105–Si90": 4.04, "O109–Si89": 4.07, "Si90–Si89": 4.2, "O109–O105": 4.34, "O105–Si89": 4.91}, "new_bonds_angstrom": {"Si89–H241": 1.48, "Si90–H240": 1.48, "Si93–O105": 1.63, "Si103–H239": 1.5, "O109–H238": 0.96}, "broken_bonds_angstrom": {"Si93–Si103": 3.2, "O105–Hf138": 4.35, "Hf166–O177": 3.19}, "largest_move_of_a_host_atom_angstrom": {"within 5 Å": 2.15, "beyond": 0.4}, "included_correction_for_periodic_images_eV": 0.0, "near_atoms_angstrom": {"H238": [0.05, -0.63, 0.71], "H241": [-1.11, 0.2, -0.65], "H240": [0.27, -1.02, -0.83], "O109": [-0.18, 1.64], "H239": [0.8, 1.57, 0.88], "Si89": [-1.81, 1.05, -1.64], "Si90": [1.11, -1.96, -1.61], "Si103": [1.93, 2.4, 0.37], "O105": [2.94, 1.45], "Hf138": [1.15, 0.1, 3.28], "Hf141": [-1.86, -1.62, 2.5], "Si84": [-0.27, 2.27, -2.93], "O144": [-0.37, 1.47, 3.56], "Si85": [2.36, -0.52, -3.02], "Si99": [-2.67, 2.8, -0.34], "O110": [-2.98, 2.32, 1.17], "O177": [3.0, 0.36, 2.67], "Si92": [0.93, 3.67, -1.4], "O226": [1.64, -2.03, 3.18], "Si101": [2.66, -3.15], "Si93": [3.79, 0.71, -1.61], "Si81": [-3.11, -0.4, -2.97], "O114": [2.67, 3.0, 1.69], "Si82": [-0.38, -3.22, -2.93], "O189": [-0.81, -1.13, 4.15], "O214": [1.93, 2.05, 4.21]}}, {"charge": "−1", "net_spin_moment_mu_B": 1, "atoms": [{"atom": "H238", "bonds_angstrom": {"H240": 0.753}, "iao_charge": 0.01}, {"atom": "H239", "bonds_angstrom": {"O109": 0.962}, "iao_charge": 0.4}, {"atom": "H240", "bonds_angstrom": {"H238": 0.753}, "iao_charge": 0.01}, {"atom": "H241", "bonds_angstrom": {"Si89": 1.494}, "iao_charge": -0.11}, {"atom": "O109", "bonds_angstrom": {"H239": 0.962, "Hf141": 2.009, "Hf138": 2.281}, "bond_angles_degrees": [101.3, 109.9, 142.2], "iao_charge": -0.76, "iao_charge_in_the_clean_stack": -0.85}, {"atom": "O105", "bonds_angstrom": {"Si103": 1.605, "Hf138": 2.113}, "bond_angles_degrees": [138.3], "iao_charge": -0.9, "iao_charge_in_the_clean_stack": -0.89}, {"atom": "Si90", "bonds_angstrom": {"Si82": 2.348, "Si85": 2.352, "Si101": 2.376}, "bond_angles_degrees": [106.7, 112.3, 116.9], "iao_charge": -0.15, "iao_charge_in_the_clean_stack": -0.19}, {"atom": "Si89", "bonds_angstrom": {"H241": 1.494, "Si84": 2.337, "Si81": 2.353, "Si99": 2.355}, "bond_angles_degrees": [97.5, 104.6, 104.8, 112.6, 114.7, 121.6], "iao_charge": 0.04, "iao_charge_in_the_clean_stack": -0.16}], "distances_across_the_defect_angstrom": {"O109–O105": 2.52, "O109–Si90": 3.63, "O109–Si89": 3.85, "O105–Si90": 3.94, "O105–Si89": 4.07, "Si90–Si89": 4.08}, "new_bonds_angstrom": {"Si89–H241": 1.49, "O109–H239": 0.96, "H238–H240": 0.75}, "largest_move_of_a_host_atom_angstrom": {"within 5 Å": 0.54}, "hirshfeld_spins": {"Si90": 0.5}, "hyperfine_couplings_MHz": [{"atom": "Si90", "isotope": "Si-29", "isotropic": -210.9, "principal_values": [-346.7, -143.5, -142.4]}, {"atom": "Si77", "isotope": "Si-29", "isotropic": -25.0, "principal_values": [-34.8, -20.4, -19.9]}, {"atom": "Si95", "isotope": "Si-29", "isotropic": -18.0, "principal_values": [-30.4, -12.8, -10.8]}, {"atom": "H238", "isotope": "H-1", "isotropic": 23.4, "principal_values": [21.6, 22.1, 26.4]}], "localised_orbitals": [{"eV": 0.16, "spin": "up", "filling": 1.0, "share_on_the_near_atoms": 0.49, "largest_shares": {"Si95": 0.07, "Si101": 0.05, "Si104": 0.04}}, {"eV": 1.42, "spin": "down", "filling": 0.0, "share_on_the_near_atoms": 0.49, "largest_shares": {"Si90": 0.27, "Si101": 0.04}}], "included_correction_for_periodic_images_eV": 0.03}, {"charge": "−2", "net_spin_moment_mu_B": 0, "atoms": [{"atom": "H238", "bonds_angstrom": {"H240": 0.753}, "iao_charge": -0.01}, {"atom": "H239", "bonds_angstrom": {"Si90": 1.475}, "iao_charge": -0.04}, {"atom": "H240", "bonds_angstrom": {"H238": 0.753}, "iao_charge": 0.03}, {"atom": "H241", "bonds_angstrom": {"Si89": 1.479}, "iao_charge": -0.04}, {"atom": "O109", "bonds_angstrom": {"Hf141": 1.896, "Hf138": 2.065}, "bond_angles_degrees": [115.5], "iao_charge": -0.75, "iao_charge_in_the_clean_stack": -0.85}, {"atom": "O105", "bonds_angstrom": {"Si103": 1.594, "Hf138": 2.056}, "bond_angles_degrees": [141.9], "iao_charge": -0.86, "iao_charge_in_the_clean_stack": -0.89}, {"atom": "Si90", "bonds_angstrom": {"H239": 1.475, "Si82": 2.36, "Si85": 2.367, "Si101": 2.367}, "bond_angles_degrees": [104.9, 106.1, 108.9, 109.7, 111.5, 115.2], "iao_charge": 0.0, "iao_charge_in_the_clean_stack": -0.19}, {"atom": "Si89", "bonds_angstrom": {"H241": 1.479, "Si99": 2.335, "Si84": 2.344, "Si81": 2.357}, "bond_angles_degrees": [98.2, 104.2, 108.6, 110.4, 112.6, 122.0], "iao_charge": 0.03, "iao_charge_in_the_clean_stack": -0.16}], "distances_across_the_defect_angstrom": {"O109–O105": 2.63, "O109–Si90": 3.61, "O105–Si90": 3.87, "O109–Si89": 3.9, "O105–Si89": 3.99, "Si90–Si89": 4.09}, "new_bonds_angstrom": {"Si89–H241": 1.48, "Si90–H239": 1.48, "H238–H240": 0.75}, "broken_bonds_angstrom": {"O123–Hf211": 3.03}, "largest_move_of_a_host_atom_angstrom": {"within 5 Å": 0.48, "beyond": 0.38}, "included_correction_for_periodic_images_eV": 0.12}], "hydrogen's_vibrations_in_r²SCAN": {"charge": "0", "stretches_with_only_that_bond's_atoms_moving_per_cm": [{"bond": "O109–H238", "length_angstrom": 0.966, "with_H": {"harmonic": 3673, "anharmonic_fundamental": 3440}, "with_D": {"harmonic": 2674, "anharmonic_fundamental": 2550}}, {"bond": "Si89–H241", "length_angstrom": 1.481, "with_H": {"harmonic": 2237, "anharmonic_fundamental": 2177}, "with_D": {"harmonic": 1610, "anharmonic_fundamental": 1578}}], "harmonic_modes_of_its_H_with_all_other_atoms_held_per_cm": [266, 489, 536, 589, 699, 751, 781, 835, 2092, 2175, 2222, 3570], "their_zero_point_energy_eV": {"H": 0.93, "D": 0.658}}, "higher_forms_with_the_passivant": {"charge +4": {"r²SCAN": [{"net_spin_moment_mu_B": 0, "new_bonds_angstrom": {"Si89–H238": 1.52, "Si90–O109": 1.65, "Si101–O109": 1.67, "Hf141–O150": 2.31, "O164–H241": 0.97, "Hf179–O181": 2.47, "O226–H240": 0.97, "O227–H239": 0.97}, "broken_bonds_angstrom": {"Si90–Si101": 2.98, "O109–Hf138": 4.7, "O109–Hf141": 4.46, "O132–Hf154": 3.0, "O164–Hf168": 4.14, "O186–Hf220": 3.0}}, {"eV_higher": 1.42, "net_spin_moment_mu_B": 0, "new_bonds_angstrom": {"Si90–O109": 1.7, "Si101–O109": 1.68, "O105–H238": 0.98, "O110–H239": 0.98, "Hf141–O150": 2.72, "O164–H241": 0.98, "Hf179–O181": 2.46, "O226–H240": 0.97}, "broken_bonds_angstrom": {"Si90–Si101": 3.12, "O109–Hf138": 4.62, "O109–Hf141": 4.42, "O164–Hf168": 4.09, "Hf185–O227": 2.9, "O186–Hf220": 3.0}}]}, "charge +2": {"r²SCAN": [{"eV_higher": 0.87, "net_spin_moment_mu_B": 0, "new_bonds_angstrom": {"O105–H239": 0.97, "O109–H238": 0.98, "Hf138–H240": 2.23, "O144–H241": 0.97, "Hf148–H240": 2.42, "O226–H240": 1.03}}]}, "charge 0": {"r²SCAN": [{"eV_higher": 0.37, "net_spin_moment_mu_B": 0, "new_bonds_angstrom": {"Si89–H241": 1.48, "Si90–H240": 1.48, "O105–H239": 0.97, "O109–H238": 0.97}}, {"eV_higher": 0.4, "net_spin_moment_mu_B": 0, "new_bonds_angstrom": {"Si89–H241": 1.49, "Si90–H240": 1.48, "O105–H239": 0.97, "O109–H238": 0.97}}, {"eV_higher": 1.63, "net_spin_moment_mu_B": 0, "new_bonds_angstrom": {"Si89–H241": 1.51, "O109–H239": 0.96, "H238–H240": 0.75}}, {"eV_higher": 1.78, "net_spin_moment_mu_B": 0, "new_bonds_angstrom": {"Si89–H239": 1.48, "O109–H238": 1.01, "Hf138–H240": 2.36, "O144–H241": 0.97, "Hf148–H240": 2.34, "O189–H240": 0.99}, "broken_bonds_angstrom": {"Hf138–O189": 2.99}}]}, "charge −1": {"r²SCAN": [{"eV_higher": 0.11, "net_spin_moment_mu_B": 1, "new_bonds_angstrom": {"Si89–H239": 1.49, "O109–H238": 0.97, "H240–H241": 0.75}}, {"net_spin_moment_mu_B": 1, "new_bonds_angstrom": {"Si90–H240": 1.48, "O109–H239": 0.97, "H238–H241": 0.75}}]}, "charge −2": {"r²SCAN": [{"eV_higher": 0.08, "net_spin_moment_mu_B": 0, "new_bonds_angstrom": {"Si89–H241": 1.48, "Si90–H240": 1.47, "Si91–H238": 1.58, "O109–H239": 0.97}, "broken_bonds_angstrom": {"Si83–Si91": 2.78}}, {"net_spin_moment_mu_B": 0, "new_bonds_angstrom": {"Si90–H241": 1.47, "O109–H239": 0.98, "H238–H240": 0.75}}, {"eV_higher": 0.2, "net_spin_moment_mu_B": 0, "new_bonds_angstrom": {"Si89–H241": 1.47, "O109–H239": 0.99, "H238–H240": 0.76}}, {"eV_higher": 0.28, "net_spin_moment_mu_B": 0, "new_bonds_angstrom": {"Si90–H240": 1.47, "O109–H239": 0.98, "H238–H241": 0.77}}]}}, "run_times": ["r²SCAN relaxation in our DFT code, 67 runs (236 to 238 atoms): 115 to 1,205 s each on 16 vCPUs (AMD EPYC, AMD EPYC 9755, Intel Xeon, Intel Xeon Platinum 8259CL).", "search of the defect's forms with the learned potential PET-MAD, 6 runs (236 to 240 atoms): 250 to 693 s each on 16 vCPUs (AMD EPYC, Intel Xeon).", "r²SCAN single point with a search for lower states in our DFT code, 8 runs (236 to 238 atoms): 243 to 1,078 s each on 16 vCPUs (AMD EPYC, Intel Xeon).", "r²SCAN rough single points on the proposed forms in our DFT code, 21 runs (236 to 240 atoms): 33 to 242 s each on 16 vCPUs (AMD EPYC, AMD EPYC 9755, Intel Xeon, Intel Xeon 6975P-C).", "relaxations with a learned potential, and not DFT, 20 runs (236 to 240 atoms): 5 to 15 s each on one shared H100.", "HSE06 relaxation in our DFT code, 6 runs (236 to 237 atoms): 712 to 1,678 s each on 16 vCPUs (AMD EPYC, Intel Xeon).", "HSE06 single point with a search for lower states in our DFT code (237 atoms): 1,194 s on 32 vCPUs (AMD EPYC).", "HSE06 relaxation in our DFT code, 3 runs (236 atoms): 2,100 to 2,458 s each on 32 vCPUs (AMD EPYC 9755, Intel Xeon).", "HSE06 single point with a search for lower states in our DFT code, 10 runs (236 to 240 atoms): 54 to 68 s each on one H100.", "r²SCAN relaxation in our DFT code, 38 runs (237 to 240 atoms): 14 to 31 s each on one H100.", "r²SCAN single point with a search for lower states in our DFT code, 6 runs (240 atoms): 18 to 34 s each on one H100.", "HSE06 relaxation in our DFT code, 6 runs (240 atoms): 27 to 47 s each on one H100.", "HISS single point with a search for lower states in our DFT code, 10 runs (236 to 240 atoms): 67 to 98 s each on one H100.", "HISS single point with a search for lower states in our DFT code (237 atoms): 1,365 s on 32 vCPUs (AMD EPYC).", "TASK single point with a search for lower states in our DFT code, 10 runs (236 to 240 atoms): 16 to 32 s each on one H100.", "TASK single point with a search for lower states in our DFT code (237 atoms): 240 s on 16 vCPUs (AMD EPYC).", "r²SCAN displacements of hydrogen in our DFT code (240 atoms): 2,191 s on 16 vCPUs (Intel Xeon 6975P-C).", "HSE06 relaxation in our DFT code, 6 runs (238 atoms): 20 to 39 s each on one H200.", "HSE06 single point with a search for lower states in our DFT code, 3 runs (238 atoms): 57 to 67 s each on one H200."]}